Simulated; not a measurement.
{"formula": "KAs4O6(N3)", "space_group": "P6/mmm", "property": "lattice thermal conductivity", "of": {"temperature_K": 300}, "method": {"name": "the phonons' Boltzmann equation with three-phonon, four-phonon and isotope scattering, and wave-like tunnelling between branches, on forces from r²SCAN", "program": "The DFT code, phono3py 4.13 and FourPhonon 1.3, with our own scripts for the force constants", "known_error": "In our tests near 300 K, some in PBEsol, crystals that were too anharmonic for this method or had imaginary modes came out at 0.3 to 4 times the measured value."}, "notes": ["Wavevectors q are in the reciprocal axes of the conventional cell.", "The remaining notes are on the crystal's structure and ground state.", "r²SCAN makes azides too stable beside N₂. So an azide can seem stable though the real one would release energy by giving off N₂.", "The gap in r²SCAN is typically 20 to 30% too narrow, by our tests."], "caution": "Some of these results are doubtful; see the notes after them.", "structure": {"cell": {"a": 5.237, "c": 9.551}, "sites": [["K", "1a", 0, 0, 0], ["As", "4h", "1/3", "2/3", 0.2714], ["O", "6i", 0.5, 0, 0.1698], ["N", "1b", 0, 0, 0.5], ["N", "2e", 0, 0, 0.3767]], "relaxed_in": "r²SCAN", "starting_structure": "a measured one from the Crystallography Open Database"}, "values": {"conductivity_W_per_m_K": null}, "ground_state": {"method": "r²SCAN", "program": "dft", "energy_above_hull_meV_per_atom": 99, "magnetic_order": "none"}, "notes_on_the_results": {"notes": ["The conductivity isn't settled, since the calculation gives its phonons a mean width of 18.2% of their frequencies, counting none as over 100%, which is too wide for the method, whose limit is 8%. That width may be the method's error, since the crystal has stiff bonds, with phonons up to 2141 cm⁻¹, and where such bonds swing, as in a molecular ion, this method can overstate four-phonon scattering. Without four-phonon scattering, whose calculated rates are unsure once they are so high, the mean width would be 3.1%. The fitted force constants give no imaginary phonon.", "The solution itself came to 2.76 W/(m K), as a mean over directions. That and the figures below may be far off, and count as no values. In our tests, crystals that were too anharmonic mostly came out at 0.4 to 0.9 times their measured conductivities, but CuI at 4 times. The force constants were fitted to the forces in 56 randomly displaced supercells, with Born charges found by perturbation theory with r²SCAN.", "By direction, the solution came to 3.34 W/(m K) in the plane of a and b, and 1.59 along c.", "The heat capacity is 1.90 MJ/(m³ K). In displacements as large as classical thermal motion's, the cubic forces are 17% of the harmonic ones. The strongest bonds set that figure, which says little of a loosely held atom. Over all the modes, most of which carry little heat, the phonons' widths are on average 18.2% of their frequencies, and would be 3.1% without four-phonon scattering. Four-phonon collisions make 32% of the scattering of those that carry the heat.", "Half of the heat is carried by phonons below 66 cm⁻¹, and nine tenths below 265, in a spectrum that reaches 2141 and whose widest gap runs from 1362 to 2051. Half is carried by free paths of over 5.6 nm, in modes that hold 4.3% of the heat capacity. Half is carried by phonons that are faster than 3.4 km/s, and half by those that live longer than 1.6 ps. These medians follow whichever modes still carry the heat, so more scattering can raise them. Those figures are of the mean over directions. In the worst one, half of the heat is carried by modes that hold 0.41% of the heat capacity, and the carriers' velocities have a median component that way of 1.9 km/s, and their lifetimes a median of 3.8 ps. In the best, those are 2.7%, 3.0 km/s and 1.6 ps.", "By frequency, in steps of 100 cm⁻¹ from zero, the shares of the heat are 64, 17, 12, 2, 0 and 1%, with 5% above 600. By branch, counted from the lowest at each wavevector, the first 6 carry 14, 14, 9, 18, 4 and 1%, and the other 36 together 40%.", "These are the 8 modes with the largest shares of the heat on this mesh of 605 wavevectors, each with its number of equivalent wavevectors, its frequency, speed and lifetime, and their joint share: branch 4 at q = (1/11, 0, 0), ×6, 43 cm⁻¹, 5.9 km/s, 12 ps, 6.3%; branch 4 at q = (1/11, 0, 1/5), ×12, 44 cm⁻¹, 5.9 km/s, 4.2 ps, 4.1%; branch 4 at q = (1/11, 0, 2/5), ×12, 45 cm⁻¹, 5.7 km/s, 5.0 ps, 3.2%; branch 2 at q = (1/11, 1/11, 0), ×6, 41 cm⁻¹, 3.4 km/s, 13 ps, 1.7%; branch 1 at q = (1/11, 0, 1/5), ×12, 20 cm⁻¹, 2.6 km/s, 7.9 ps, 1.4%; branch 2 at q = (1/11, 0, 0), ×6, 23 cm⁻¹, 3.0 km/s, 10 ps, 1.4%; branch 3 at q = (2/11, 1/11, 2/5), ×24, 56 cm⁻¹, 3.5 km/s, 2.7 ps, 1.3%; branch 2 at q = (2/11, 1/11, 1/5), ×24, 56 cm⁻¹, 3.4 km/s, 2.7 ps, 1.2%. The modes nearest Γ also stand for the longer waves that the mesh misses, so their shares, and those of the lowest frequencies, depend on the mesh. The four-phonon rates are sampled at random, so the lifetime and share of a mode that is scattered mostly that way can be far off.", "It would be 73% higher without four-phonon scattering, the same with one isotope of each element, and 2% lower by relaxation times, which treat every collision as resisting the flow. The rise without four-phonon scattering is more than those collisions' share suggests, partly since it rests on modes with little other scattering, which are sampled coarsely. Tunnelling between modes gives 25% of it, or 0.68 W/(m K), which is left out of the shares of the heat above. Our own correction for the longest sound waves, which phono3py's mesh samples poorly, gives 5% of the conductivity. In grains of 100 nm, whose walls scatter every phonon, it is 2.55 W/(m K), or 92% as much. That includes 0.68 W/(m K) of tunnelling, which was calculated again with the walls' scattering added to the modes' widths. Of the heat in those grains, tunnelling aside, half is carried below 68 cm⁻¹ and nine tenths below 278, and the lowest three branches carry 37%. With tunnelling, the conductivity within such a grain is 3.05 W/(m K) along a, 3.05 along b and 1.54 along c. Tunnelling isn't calculated again for the mean values without four-phonon scattering and with one isotope of each element, but is held at 0.68 W/(m K).", "By the fitted force constants, the lowest optical mode at Γ is 21 cm⁻¹, moving the atoms mostly perpendicular to c, with 73% of its kinetic energy on As and 23% on O; and the lowest mode of the waves that double the cell, at A, is 6 cm⁻¹, moving the atoms mostly perpendicular to c, with 68% of its kinetic energy on As and 21% on O. Under 40 cm⁻¹ the fit can be off by tens of cm⁻¹, and can hide a weak instability. A mode can be low because its atoms are heavy, so these shares needn't show which atom is held most loosely.", "At 300 K its phonons are strongly damped. Heat then also shifts their frequencies, which is left out, and can change the value by a third or more. The widths and the four-phonon share may be too high, and the conductivity too low, since the crystal has stiff bonds, with phonons up to 2141 cm⁻¹, and where such bonds swing, as in a molecular ion, this method can overstate four-phonon scattering.", "In its harmonic spectrum, by frozen waves, a mode at Γ or on the zone's boundary is too soft, beside the calculation's noise, to be sure of its frequency or that it's real."]}, "run_times": {"this_property": ["Drawing of randomly displaced supercells: 1 s on 4 vCPUs (AMD EPYC).", "r²SCAN single point, 48 runs: from 8 s (56 atoms, 6 k-points) to 19 s (70 atoms, 2×2×2 k-mesh) on 16 vCPUs (AMD EPYC), summing to 8.8 min.", "r²SCAN single point, 12 runs: from 16 s (42 atoms, 6 k-points) to 24 s (42 atoms, 2×2×2 k-mesh) on 4 vCPUs (AMD EPYC), summing to 4.0 min.", "r²SCAN DFPT permittivity and Born charges with their ground state (14 atoms, 75 k-points, further k-points of its own for the field's response): 13 s on 16 vCPUs (AMD EPYC).", "phono3py and FourPhonon, phonon Boltzmann transport with three-phonon scattering and randomly sampled four-phonon processes, after a fit of force constants to given forces (14 atoms, 605 three-phonon q-points): 2.3 min on 16 vCPUs (AMD EPYC).", "Together these used 3.3 vCPU-hours."]}}